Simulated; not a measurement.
{"formula": "Li3Ga(BO3)2", "space_group": "P-1", "property": "surface energy and band edges", "of": {"face": "(0 1 1)", "termination": "Li, with LiO2 at 0.26 Å beneath it as cut"}, "method": {"name": "r²SCAN on a slab, with HSE06 for the band edges that are marked so", "program": "dft", "known_error": "In our tests on ten faces, ionisation energies were on average 0.4 eV off in HSE06 and 0.8 in r²SCAN, and up to 1.1 and 1.7 too low (MgO), and seven faces' affinities 0.3 and 0.4 eV off on average, and up to 0.9 and 1.2; the surface energy is untested."}, "notes": ["The cut breaks 9.4 Li–O (1.92 to 2.18 Å) bonds per nm², for the two new faces together.", "The slab is bare and stoichiometric. A learned potential (PET-OMat) chose its cut and starting positions, from which r²SCAN relaxed it, with its middle held. A reconstruction may have been missed.", "The remaining notes are on the crystal's structure and ground state.", "The gap in r²SCAN is typically 20 to 30% too narrow, by our tests."], "caution": "The crystal's structure or ground state is in some doubt; see the notes after the results.", "structure": {"cell": {"a": 4.924, "b": 6.202, "c": 7.895, "alpha": 74.67, "beta": 90.84, "gamma": 90.46}, "sites": [["Li", "2i", 0.1761, 0.5335, 0.26], ["Li", "2i", 0.1659, 0.2425, 0.6085], ["Li", "2i", 0.3223, 0.4021, 0.9259], ["Ga", "2i", 0.3541, 0.0512, 0.2688], ["B", "2i", 0.1613, 0.8248, 0.9105], ["B", "2i", 0.3408, 0.6742, 0.5703], ["O", "2i", 0.1217, 0.1737, 0.0902], ["O", "2i", 0.2063, 0.5111, 0.6832], ["O", "2i", 0.2236, 0.7833, 0.4078], ["O", "2i", 0.2995, 0.6684, 0.0305], ["O", "2i", 0.2895, 0.9857, 0.778], ["O", "2i", 0.3894, 0.2661, 0.3985]], "relaxed_in": "r²SCAN", "starting_structure": "a calculated one from the Materials Project", "slab": {"atoms": 72, "thickness_A": 16.4, "surface_cell": {"a": 4.92, "b": 8.66, "gamma": 89.6}}}, "values": {"surface_energy_J_per_m2": 0.29, "ionisation_energy_eV": 6.52, "electron_affinity_eV": 1.56, "ionisation_energy_hse06_eV": 7.39, "electron_affinity_hse06_eV": 1.19, "gap_at_face_eV": 4.97, "tensile_surface_stress_averaged_over_directions_N_per_m": 0.0, "outer_atoms_move_out_from_slab_middle_A": {"Li": -0.13}}, "ground_state": {"method": "r²SCAN", "program": "dft", "energy_above_hull_meV_per_atom": 14, "magnetic_order": "none"}, "notes_on_the_results": {"notes": ["The remaining notes are on the crystal's structure and ground state.", "The crystal's relaxation moved far from the starting structure."]}, "run_times": {"this_property": ["The learned potential PET-OMat, first guess at the structure, which DFT may not use (24 atoms): 9 s on 4 vCPUs (Intel Xeon).", "The learned potential PET-OMat, screening and relaxations of candidate slabs, 3 runs: from 1.9 min (at most 128 atoms, 1 face) to 20 min (at most 128 atoms, 15 faces) on 16 vCPUs, summing to 28 min.", "r²SCAN relaxation in a fixed cell (48 atoms, 8 k-points, cell with vacuum, 5 steps): 3 s on one H100 GPU.", "r²SCAN single point, 3 runs: from 12 s (24 atoms, 60 k-points) to 31 s (48 atoms, 15 k-points, cell with vacuum) on 4 vCPUs (Intel Xeon), summing to 59 s.", "r²SCAN relaxation in a fixed cell, 3 runs (cell with vacuum): from 33 s (72 atoms, 9 k-points, 7 steps) to 38 s (120 atoms, 9 k-points, 5 steps) on 16 vCPUs (Intel Xeon), summing to 1.8 min.", "r²SCAN single point, 5 runs (cell with vacuum): from 9 s (48 atoms, 6 k-points) to 49 s (120 atoms, 12 k-points) on 16 vCPUs (Intel Xeon), summing to 2.1 min.", "r²SCAN single point with band energies, 2 runs (cell with vacuum): 75 s (120 atoms, 12 k-points, bands at 20 k-points) and 1.7 min (72 atoms, 15 k-points, bands at 29 k-points) on 16 vCPUs (Intel Xeon).", "r²SCAN single point with band energies, 2 runs (24 atoms, bands at 1 k-point): 16 s (24 k-points) and 21 s (45 k-points) on 4 vCPUs (Intel Xeon).", "HSE06 single point with band energies (24 atoms, 24 k-points, bands at 1 k-point): 12 s on 16 vCPUs (AMD EPYC).", "HSE06 single point, 2 runs (cell with vacuum): 91 s (72 atoms, 4 k-points) and 96 s (48 atoms, 6 k-points) on 16 vCPUs (Intel Xeon).", "Together these used 10 vCPU-hours and 3 s of an H100.", "These runs were for 2 cuts of its faces together."]}}